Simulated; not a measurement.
{"formula": "C14H16CdN2O6S", "space_group": "C2/c", "property": "band gap", "method": {"name": "HSE06, without phonons or spin–orbit coupling, but for the values that name the coupling", "program": "dft", "known_error": "In our tests on 150 semiconductors to which it gave 1 to 4 eV, HSE06 missed the measured gap by 0.3 eV on average, and was up to about 1 eV too narrow in ionic ones."}, "values": {"band_gap_eV": 3.51, "gap_type": "direct", "valence_top_at": "Γ", "conduction_bottom_at": "Γ", "least_direct_gap_eV": 3.51, "band_gap_with_spin_orbit_eV": 3.51}, "structure": {"cell": {"a": 15.131, "b": 14.7, "c": 6.91, "beta": 111.23}, "sites": [["N", "8f", 0.0925, 0.1652, 0.2535], ["H", "8f", 0.0802, 0.1466, 0.7463], ["H", "8f", 0.0991, 0.4178, 0.1344], ["H", "8f", 0.0893, 0.4708, 0.3219], ["H", "8f", 0.1919, 0.2844, 0.0842], ["H", "8f", 0.1992, 0.2555, 0.7309], ["H", "8f", 0.2161, 0.3027, 0.3485], ["H", "8f", 0.2002, 0.4126, 0.7534], ["H", "8f", 0.2221, 0.0613, 0.7514], ["Cd", "4e", 0, 0.2931, 0.25], ["C", "8f", 0.0447, 0.0828, 0.7491], ["C", "8f", 0.0479, 0.0851, 0.2512], ["C", "8f", 0.0926, 0.0006, 0.25], ["C", "8f", 0.1798, 0.1653, 0.2484], ["C", "8f", 0.1855, 0.0023, 0.2511], ["C", "8f", 0.2255, 0.2541, 0.2385], ["C", "8f", 0.2288, 0.0839, 0.2493], ["O", "8f", 0.0326, 0.3007, 0.6133], ["O", "8f", 0.0794, 0.4173, 0.8802], ["O", "8f", 0.1046, 0.4105, 0.2805], ["S", "4e", 0, 0.6418, 0.25]], "relaxed_in": "r²SCAN+rVV10", "starting_structure": "a measured one from the Crystallography Open Database"}, "ground_state": {"method": "r²SCAN+rVV10", "program": "dft", "energy_above_hull_meV_per_atom": 149, "band_gap_eV": 2.83, "magnetic_order": "none"}, "notes_on_the_results": {"notes": ["Spin–orbit coupling doesn't change the gap in r²SCAN on this structure, and so is taken not to change HSE06's."]}, "run_times": {"this_property": ["HSE06 single point with band energies (80 atoms, 18 k-points, bands at 5 k-points): 51 s on 32 vCPUs (AMD EPYC).", "r²SCAN single point, 2 runs (80 atoms): 10 s (18 k-points) and 18 s (75 k-points) on 16 vCPUs (AMD EPYC).", "r²SCAN single point with band energies, 2 runs (80 atoms, 18 k-points): 15 s (bands at 15 k-points) and 25 s (bands at 39 k-points) on 16 vCPUs (AMD EPYC).", "r²SCAN+SOC single point with band energies (80 atoms, 18 k-points, with a search for the band edges over many further k-points): 43 s on 16 vCPUs (AMD EPYC).", "Together these used 57 vCPU-minutes.", "Of these, the runs added for a study of the band edges with spin–orbit coupling (methods run: r²SCAN, r²SCAN+SOC) used 30 vCPU-minutes.", "A calculation may also rest on runs that weren't added for it."]}}